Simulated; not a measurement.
{"step": "MoBr4* → MoBr3* + Br*", "face": "tetragonal MoSi₂(110)", "about": "Part of a network of reactions for the thermal atomic layer deposition of MoSi2 on itself. The slab was cut from the crystal at rev-vdW-DF2's lattice (a = 3.215, c = 7.867 Å), and is 6.8 Å thick, with its lowest 50% of atoms held and Mo and Si outermost. In rev-vdW-DF2 its surface energy is 8% above that of the lowest face that was tried, (112), at chemical potentials midway between those of the film's equilibria with its two neighbouring solids. In rev-vdW-DF2's tests of this slab with Cl, CO and an adatom, a finer k-mesh than the energies' moved an energy of adsorption by up to 0.005 eV (0.2%), a wider cell (where the site was the same) by 0.007 eV (0.3%), and more held layers by 0.04 eV (2.1%), where the percentages are of those energies' mean size. The film is taken to be this form of the crystal, though it may grow in another, or be amorphous.", "method": "Plane-wave PAW DFT in our DFT code. rev-vdW-DF2 made the structures and vibrations, from starts that learned potentials proposed, and r²SCAN+rVV10, optB88-vdW and RPBE are single points on those structures. optB88-vdW is close kin to rev-vdW-DF2, so their agreement shows little, and RPBE has no dispersion, so it binds large fragments too weakly. A star marks what is adsorbed. Each fragment is alone in its cell on a clean face, where a film that grows is crowded and rough. Energies are electronic, with no zero-point energy unless they say so. The slab is Mo28Si56, with its lowest 42 atoms held, in a cell of 1.25 nm² by 22.5 Å, with a dipole correction. Its k-mesh is 2×2 shifted for structures and 3×3 for energies, which are extrapolated from a Gaussian smearing of 0.2 eV. Each energy had a search for lower electronic states. rev-vdW-DF2's also tested for a magnet, and the other methods have spin only where it found one. Wavenumbers are with the slab held still, so by the reduced mass the stretch of a bond to one of its atoms is too low, by up to about half where that atom is much the lighter. Reactants and products are each at their lowest found, and apart, from runs that aren't among those timed here. For a metal complex that any cycle doses, a whole silane, H2, O2, O3 and N2O, that is only among the forms in which it lands from the gas. Free molecules and solids were relaxed in rev-vdW-DF2 too, in cells and meshes of their own, and each method has one cutoff for them and the slab. Atoms count as bonded within 1.22 times the sum of their covalent radii plus 0.1 Å, and hollows of different stacking aren't told apart.", "search": "The learned potential PET-MAD began 18 scans and 40 guesses with the bonds half made, and refined the lowest, which it also tried at 24 other places. Another learned potential climbed from 32 copies of the lowest tops. DFT tried 2 of the lowest paths, and a lower one may exist. Moves between sites and conformers are taken to be faster than the step. One calculator jumped between all these structures, which is the likely cause of any warning on its trajectory's energy.", "known_errors": ["Against 15 barriers of small molecules on Ru, Rh, Ir and NiAl, derived from measurements (three are those of functionals that match molecular beams, one of them RPBE), the mean absolute error was 0.41 eV (46% of the mean size) in rev-vdW-DF2, 0.50 (55%) in r²SCAN+rVV10, 0.35 (39%) in optB88-vdW and 0.16 (18%) in RPBE. On average rev-vdW-DF2 put the 7 from the gas 0.56 eV (77%) too low, the 5 splittings on the surface 0.29 eV (31%) too low and the 3 recombinations 0.28 eV (22%) too high. In rev-vdW-DF2, 29 differences between them of over 0.2 eV (0.87 on average) were 58% off, and 86% had the right sign. So rev-vdW-DF2 missed our pass mark (0.2 eV and 25%, with differences under 50% off and 85% right in sign). RPBE met it. Trends between faces are barely tested. No measured case had a halogen, a precursor or a large ligand, or was on Mo or a silicide.", "In all 26 whole reactions that were checked against tabulated enthalpies (of metal halides, carbonyls and RuO₄), all four methods put the way from the gaseous precursor to the film too far uphill, by a mean 1.6 to 1.9 eV a molecule (47% to 57% of the mean size). Their spread doesn't show this error, and how it's shared among the steps is unknown.", "A random 162 steps were searched again on PET-MAD alone, about three times as hard and from another seed. In rev-vdW-DF2 its top was over 0.1 eV lower (about 14% of a typical barrier) in 24, and that much higher in 11. Only 10 of the lower ones were converged saddles that lead to the products, and those were at most 0.5 eV lower.", "As a test of the program alone, VASP made r²SCAN+rVV10 single points on the same structures for 1099 steps of smaller fragments without spin. Its barriers differed from our DFT code's by a mean 0.004 eV (0.6% of their mean size), and by at most 0.03."], "outcome": "The top is a saddle that was converged on DFT's forces, with a negative curvature along its mode. DFT relaxations from its two sides gave the structures before and after it. Those could stop at 0.05 eV/Å, so either may be a shelf and no true minimum.", "top_above_the_reactants_eV": {"rev-vdW-DF2": 0.54, "r²SCAN+rVV10": 0.45, "optB88-vdW": 0.49, "RPBE": 0.43, "range": "0.11 eV, 23% of their mean size (0.09 eV without RPBE)"}, "top_above_the_free_molecule_eV": {"rev-vdW-DF2": -4.92, "r²SCAN+rVV10": -5.03, "optB88-vdW": -4.85, "RPBE": -2.94, "range": "2.09 eV, 47% of their mean size (0.18 eV without RPBE)", "signs": "agree"}, "reaction_energy_eV": {"rev-vdW-DF2": 0.37, "r²SCAN+rVV10": 0.55, "optB88-vdW": 0.32, "RPBE": 0.2, "range": "0.35 eV, 97% of their mean size (0.23 eV without RPBE)", "signs": "agree"}, "rates": {"about": "By transition-state theory, at kT/h over the highest in free energy of the top and the two sides, with no tunnelling, diffusion or count of equivalent paths. Where two fragments meet, a constant is per site, and is to be multiplied by both coverages. The adsorbate's atoms vibrate harmonically on a rigid slab, with imaginary modes and those under 50 cm⁻¹ raised to that, which understates the entropy of what is loosely bound.", "°C": [200, 300, 400], "forward": {"rev-vdW-DF2_zero_point_change_to_the_top_eV": -0.02, "rev-vdW-DF2_prefactor_over_the_top_at_300_°C_per_s": "9.2e+12", "log10_rate_constant_per_s": {"rev-vdW-DF2": [7.3, 8.3, 9.0], "r²SCAN+rVV10": [7.9, 9.0, 9.7], "optB88-vdW": [7.9, 8.8, 9.4], "RPBE": [8.6, 9.3, 9.9], "range": [1.3, 1.0, 0.9], "range_without_RPBE": [0.6, 0.7, 0.7]}}, "backward": {"rev-vdW-DF2_zero_point_change_to_the_top_eV": -0.01, "rev-vdW-DF2_prefactor_over_the_top_at_300_°C_per_s": "1.7e+12", "log10_rate_constant_per_s": {"rev-vdW-DF2": [10.4, 10.8, 11.0], "r²SCAN+rVV10": [13.0, 13.1, 13.1], "optB88-vdW": [10.5, 10.8, 11.0], "RPBE": [9.9, 10.3, 10.6], "range": [3.1, 2.8, 2.5], "range_without_RPBE": [2.6, 2.3, 2.1]}}, "from_the_gas": {"about": "Of an ideal gas that is trapped at every collision, and then either leaves or takes this step, on 15 sites a nm².", "collisions_per_site_and_s_at_10_Pa": [4000.0, 3600.0, 3300.0], "log10_chance_per_collision": {"rev-vdW-DF2": [0.0, 0.0, 0.0], "r²SCAN+rVV10": [0.0, 0.0, 0.0], "optB88-vdW": [0.0, 0.0, 0.0], "RPBE": [0.0, 0.0, 0.0], "range": [0.0, 0.0, 0.0], "range_without_RPBE": [0.0, 0.0, 0.0]}}}, "in_rev-vdW-DF2": {"apart": {"MoBr4*": "Mo to 2 Mo and 2 Si; Br to 1 Mo (×2); Br to 1 Mo and 1 Si (×2)", "MoBr3*": "Mo to 3 Mo and 4 Si; Br to 1 Mo (×3)", "Br*": "Br to 1 Mo"}, "along_the_path": {"before": {"eV_against_the_top_on_the_structures_mesh": -0.34, "parting_Mo1–Br5_Å": 2.69, "bonded": "Mo to 2 Mo and 2 Si; Br to 1 Mo (×2); Br to 1 Mo and 1 Si (×2)"}, "top": {"eV_against_the_top_on_the_structures_mesh": 0.0, "parting_Mo1–Br5_Å": 3.72, "bonded": "Mo to 2 Mo and 2 Si; Br to 1 Mo (×4)"}, "after": {"eV_against_the_top_on_the_structures_mesh": -0.01, "parting_Mo1–Br5_Å": 4.27, "bonded": "Mo to 2 Mo and 2 Si; Br to 1 Mo (×4)"}}, "at_the_top": {"bonds_to_the_slab_Å": {"Mo1–Si(s)": [2.4, 2.49], "Mo1–Mo(s)": [3.03, 3.04], "Br2–Mo(s)": [2.66], "Br3–Mo(s)": [2.78], "Br4–Mo(s)": [2.67], "Br5–Mo(s)": [2.62]}, "own_bonds_Å": {"Mo1–Br2": 2.53, "Mo1–Br3": 2.8, "Mo1–Br4": 2.54}, "bader_charge_e": -1.19, "bader_charges_e": {"Mo1": 0.72, "Br2": -0.47, "Br3": -0.47, "Br4": -0.47, "Br5": -0.5}, "work_function_eV": {"clean": 4.45, "with_it": 5.0}, "d_band_centre_of_the_bonded_atoms_when_clean_eV": -0.11, "moment_of_the_cell_μB": 1.94, "largest_move_of_a_slab_atom_Å": 0.15, "wavenumbers_cm-1": "24i 37 43 50 57 69 76 103 119 127 136 149 162 208 254", "structure_Å": "Mo1 0.00 0.00 1.97; Br2 1.73 -1.72 2.64; Br3 1.76 2.10 2.52; Br4 -2.01 1.39 2.65; Br5 -2.34 -2.83 2.53; Si(s) -1.03 -1.23 0.06; Si(s) 0.76 0.96 -0.09; Mo(s) 1.60 -1.65 -0.01; Mo(s) -1.84 1.36 -0.02; Mo(s) 2.45 2.84 -0.07; Mo(s) -2.70 -3.14 -0.05"}}, "notes": ["In r²SCAN+rVV10 the top lies below the reactants or the products, so the barrier is only the rise to the higher of those."], "run_times": ["a search for a fragment's poses with the learned potential PET-MAD (89 atoms): 1,080 s on 16 vCPUs (AMD EPYC).", "a search for a step's saddles with the learned potential PET-MAD (89 atoms): 921 s on 16 vCPUs (AMD EPYC).", "rev-vdW-DF2 search for a saddle and its ends in our DFT code, with the learned potential PET-MAD choosing the steps, 2 runs (89 atoms): 665 to 1,384 s each on 16 vCPUs (AMD EPYC).", "rev-vdW-DF2 relaxation of a slab in our DFT code (84 atoms): 23 s on 16 vCPUs (AMD EPYC).", "rev-vdW-DF2 single point on a slab in our DFT code, with a search for lower electronic states, 3 runs (84 to 89 atoms): 35 to 324 s each on 16 vCPUs (AMD EPYC, Intel Xeon).", "r²SCAN+rVV10 single point on a slab in our DFT code, with a search for lower electronic states, 2 runs (84 to 89 atoms): 251 to 826 s each on 16 vCPUs (Intel Xeon).", "optB88-vdW single point on a slab in our DFT code, with a search for lower electronic states, 2 runs (84 to 89 atoms): 63 to 455 s each on 16 vCPUs (Intel Xeon).", "RPBE single point on a slab in our DFT code, with a search for lower electronic states, 2 runs (84 to 89 atoms): 101 to 120 s each on 16 vCPUs (AMD EPYC, Intel Xeon).", "searches for saddles and their ends with a learned potential, and not DFT (89 atoms): 23 s on one shared H100.", "rev-vdW-DF2 force constants of an adsorbate by finite differences in our DFT code (89 atoms): 795 s on 16 vCPUs (Intel Xeon)."]}